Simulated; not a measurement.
{"formula": "LaTiNbIr2", "space_group": "I-4m2", "property": "Bader charges", "method": {"name": "r²SCAN, with Bader's analysis of the density", "program": "our DFT code", "known_error": "In our tests on over 100 crystals, our DFT code's and VASP's mean charges of an element differed by 0.01 e in the median, and by about 0.3 e at most, in perchlorates, where our DFT code's match a calculation with all the electrons."}, "notes": ["A Bader charge is not an oxidation state: in a salt it's usually smaller, and in an alloy it also counts how the atoms share the space.", "Our own script averages the atoms' charges, and gives any maximum of the density on a bond between two like atoms of a non-metal or metalloid to those atoms.", "Electrons between the atoms, as in an electride, count as an atom's unless the density has a maximum there.", "The values leave out spin–orbit coupling."], "structure": {"cell": {"a": 4.409, "c": 10.61}, "sites": [["La", "2a", 0, 0, 0], ["Ti", "2c", 0, 0.5, 0.25], ["Nb", "2d", 0, 0.5, 0.75], ["Ir", "4e", 0, 0, 0.3742]], "relaxed_in": "r²SCAN", "starting_structure": "a calculated one from the Alexandria database"}, "values": {"mean_charges_e": {"La": 1.49, "Ti": 1.37, "Nb": 1.08, "Ir": -1.97}, "mean_basin_volumes_Å3": {"La": 21.9, "Ti": 10.8, "Nb": 15.4, "Ir": 27.5}}, "ground_state": {"method": "r²SCAN", "program": "our DFT code", "energy_above_hull_meV_per_atom": 0, "magnetic_order": "none"}, "run_times": {"this_property": ["Our DFT code, r²SCAN single point with Bader charges (5 atoms, 864 k-points): 27 s on 4 vCPUs (AMD EPYC)."]}}